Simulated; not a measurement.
{"formula": "Bi3Mg2Sb3O14", "space_group": "R-3m", "property": "electronic permittivity and Born charges", "method": {"name": "HSE06 perturbation theory, with the ions held, on the structure from r²SCAN", "program": "dft", "known_error": "In our tests of HSE06 on 19 crystals without moments, the electronic permittivity was typically 2% from the measured one, and at worst 35% too low."}, "notes": ["The indices and the reflectance, at normal incidence, hold well below the gap and above the vibrations, and the polarisability is by Clausius and Mossotti's relation. A single permittivity is a mean over directions, and the single index and the reflectance follow from the mean electronic permittivity. The principal indices are listed lowest first, and the birefringence is their spread.", "Tensors have x along a and y in the plane of a and b, and a Born tensor is that of the atom at its site's listed position, with a row for each direction of the field. An element's sites are numbered in the structure's order.", "The values leave out spin–orbit coupling.", "The remaining notes are on the crystal's structure and ground state.", "With spin–orbit coupling a gap in r²SCAN is usually too narrow, so it needn't be nearer the real one than the gap without."], "caution": "Some of these results are doubtful; see the notes after them.", "values": {"electronic_permittivity": 4.56, "refractive_index": 2.14, "principal_refractive_indices": [2.13, 2.138, 2.138], "birefringence": 0.008, "reflectance_below_the_gap": 0.131, "electronic_polarisability_Å3_per_formula_unit": 36.3, "electronic_permittivity_tensor": [[4.57, 0, 0], [0, 4.57, 0], [0, 0, 4.54]], "born_charges_e": [{"site": "Bi", "mean": 4.84, "tensor": [[4.4, 0, 0], [0, 5.64, 0.02], [0, 0.6, 4.48]]}, {"site": "Mg1", "mean": 2.35, "tensor": [[2.25, 0, 0], [0, 2.25, 0], [0, 0, 2.55]]}, {"site": "Mg2", "mean": 2.3, "tensor": [[2.52, 0, 0], [0, 2.52, 0], [0, 0, 1.85]]}, {"site": "Sb", "mean": 4.97, "tensor": [[4.88, 0, 0], [0, 4.91, 1.46], [0, 0.6, 5.13]]}, {"site": "O1", "mean": -2.78, "tensor": [[-3.32, 0, 0], [0, -3.32, 0], [0, 0, -1.72]]}, {"site": "O2", "mean": -2.36, "tensor": [[-2.01, -0.62, -0.15], [-0.62, -2.72, 0.09], [-0.23, 0.13, -2.34]]}, {"site": "O3", "mean": -2.4, "tensor": [[-2.16, -0.21, -0.37], [-0.21, -2.41, 0.22], [-0.33, 0.19, -2.62]]}]}, "structure": {"cell": {"a": 7.404, "c": 17.713}, "sites": [["Bi", "9d", 0.5, 0, 0.5], ["Mg", "3a", 0, 0, 0], ["Mg", "3b", 0, 0, 0.5], ["Sb", "9e", 0.5, 0, 0], ["O", "6c", 0, 0, 0.1113], ["O", "18h", 0.1345, 0.8655, 0.6866], ["O", "18h", 0.1426, 0.8574, 0.4419]], "relaxed_in": "r²SCAN", "starting_structure": "a guess, made by putting other elements into another crystal's structure, and relaxing or resizing it with learned potentials"}, "ground_state": {"method": "r²SCAN", "program": "dft", "energy_above_hull_meV_per_atom": 7, "magnetic_order": "none"}, "notes_on_the_results": {"notes": ["The structure's stability wasn't tested in HSE06. In r²SCAN a vibration at Γ is imaginary, at 136i cm⁻¹.", "The remaining notes are on the crystal's structure and ground state.", "Without spin–orbit coupling, a wide gap in r²SCAN of an oxide of Bi is typically within about 10% of the measured edge of absorption."]}, "run_times": {"this_property": ["HSE06 single point (22 atoms, 2×2×2 k-mesh): 10 s on 16 vCPUs (AMD EPYC).", "HSE06 DFPT permittivity and Born charges with their ground state (22 atoms, 2×2×2 k-mesh, further k-points of its own for the field's response): 2.5 min on 16 vCPUs (AMD EPYC).", "Together these used 42 vCPU-minutes."]}}